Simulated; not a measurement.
{"formula": "MgNb2Pd9", "space_group": "P4/mmm", "property": "electric field gradients and quadrupole couplings", "method": {"name": "r²SCAN", "program": "our DFT code", "known_error": "In our tests on 74 crystals, 83 quadrupole couplings of various elements lay typically 10% from the measured ones, and within 25% four times in five, though small ones can be far off."}, "notes": ["The gradients are for atoms at rest. Vzz is the tensor's principal value of largest size. A coupling is the size of eQVzz/h, for the isotope's tabulated quadrupole moment Q (Stone, IAEA, INDC(NDS)-0833, 2021). A site's number counts its element's sites in the structure's order."], "caution": "Some of these results are doubtful; see the notes after them.", "structure": {"cell": {"a": 3.932, "c": 11.834}, "sites": [["Mg", "1a", 0, 0, 0], ["Nb", "2g", 0, 0, 0.3261], ["Pd", "1c", 0.5, 0.5, 0], ["Pd", "2e", 0, 0.5, 0.5], ["Pd", "2h", 0.5, 0.5, 0.3374], ["Pd", "4i", 0, 0.5, 0.172]], "relaxed_in": "r²SCAN", "starting_structure": "a calculated one from the Alexandria database"}, "values": {"sites": {"Mg": {"Vzz_1e21_V_per_m2": 0.16, "asymmetry": 0.0, "isotope": "25Mg", "quadrupole_coupling_size_MHz": 0.777, "highest_NQR_line_MHz": 0.233}, "Nb": {"Vzz_1e21_V_per_m2": 1.12, "asymmetry": 0.0, "Vzz_axis": "along c", "isotope": "93Nb", "quadrupole_coupling_size_MHz": 8.65, "highest_NQR_line_MHz": 1.44}, "Pd1": {"Vzz_1e21_V_per_m2": -6.03, "asymmetry": 0.0, "isotope": "105Pd", "quadrupole_coupling_size_MHz": 96.3, "highest_NQR_line_MHz": 28.9}, "Pd2": {"Vzz_1e21_V_per_m2": -7.36, "asymmetry": 0.07, "isotope": "105Pd", "quadrupole_coupling_size_MHz": 117, "highest_NQR_line_MHz": 35.2}, "Pd3": {"Vzz_1e21_V_per_m2": -7.94, "asymmetry": 0.0, "isotope": "105Pd", "quadrupole_coupling_size_MHz": 127, "highest_NQR_line_MHz": 38.0}, "Pd4": {"Vzz_1e21_V_per_m2": -8.87, "asymmetry": 0.27, "isotope": "105Pd", "quadrupole_coupling_size_MHz": 142, "highest_NQR_line_MHz": 41.9}}}, "ground_state": {"method": "r²SCAN", "program": "our DFT code", "energy_above_hull_meV_per_atom": 18, "magnetic_order": "none"}, "notes_on_the_results": {"notes": ["By Löwdin's projections, Nb's d orbitals hold 4.05 electrons, and dxy + dx²−y² − (dxz + dyz)/2 − dz² is +0.07, with z along the axis of Vzz. These counts move charge from anions to cations, so they compare only between sites with like neighbours, and to about 0.03 electron. A positive imbalance makes Vzz more positive, but uneven p orbitals, which aren't counted, often outweigh it.", "The gradient at Pd1, Pd2, Pd3 and Pd4 is what is left of large parts that cancel. In our repeats of gradients over 0.3 × 10²¹ V/m² that passed our other checks, our DFT code's and VASP's sizes differed by over a quarter at 3 of 36 sites of Pd and 12 of 55 of Pt.", "At Mg, Pd1, Pd2, Pd3 and Pd4, a coarser mesh of k-points may change the gradient by up to a quarter, or by 0.04 × 10²¹ V/m² where it is small."]}, "run_times": {"this_property": ["Our DFT code, r²SCAN single point with electric field gradients (12 atoms, 1,014 k-points): 11 s on 16 vCPUs (AMD EPYC).", "Our DFT code, r²SCAN single point with electric field gradients (12 atoms, 486 k-points): 23 s on 4 vCPUs (AMD EPYC).", "Our DFT code, r²SCAN single point (12 atoms, 486 k-points): 34 s on 4 vCPUs (AMD EPYC).", "Together these used 6.7 vCPU-minutes."]}}